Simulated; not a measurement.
{"formula": "Cs2LiInAs2", "space_group": "Ibam", "property": "Bader charges", "method": {"name": "r²SCAN+rVV10, with Bader's analysis of the density", "program": "our DFT code", "known_error": "In our tests on over 100 crystals, our DFT code's and VASP's mean charges of an element differed by 0.01 e in the median, and by about 0.3 e at most, in perchlorates, where our DFT code's match a calculation with all the electrons."}, "notes": ["A Bader charge is not an oxidation state: in a salt it's usually smaller, and in an alloy it also counts how the atoms share the space.", "Our own script averages the atoms' charges, and gives any maximum of the density on a bond between two like atoms of a non-metal or metalloid to those atoms.", "The remaining notes are on the crystal's structure and ground state.", "The gap in r²SCAN+rVV10 is typically 20 to 30% too narrow, by our tests."], "caution": "The crystal's structure or ground state is in some doubt; see the notes after the results.", "structure": {"cell": {"a": 6.605, "b": 16.708, "c": 6.664}, "sites": [["Cs", "8j", 0.2334, 0.176, 0], ["Li", "4a", 0, 0, 0.25], ["In", "4b", 0.5, 0, 0.25], ["As", "8j", 0.2377, 0.4128, 0]], "relaxed_in": "r²SCAN+rVV10", "starting_structure": "a calculated one, made by putting other elements into a structure from the Materials Project or the Crystallography Open Database and relaxing it with the learned potential PET-OMat"}, "values": {"mean_charges_e": {"Cs": 0.69, "Li": 0.88, "In": 0.65, "As": -1.45}, "mean_basin_volumes_Å3": {"Cs": 38.5, "Li": 4.2, "In": 21.5, "As": 40.6}}, "ground_state": {"method": "r²SCAN+rVV10", "program": "our DFT code", "energy_above_hull_meV_per_atom": 8, "magnetic_order": "none"}, "notes_on_the_results": {"notes": ["The remaining notes are on the crystal's structure and ground state.", "The crystal lies 8 meV per atom above another structure of this formula, one built by analogy with a form of K₂LiInAs₂, in space group Cmce."]}, "run_times": {"this_property": ["Our DFT code, r²SCAN+rVV10 single point with Bader charges (12 atoms, 120 k-points): 54 s on 4 vCPUs (Intel Xeon)."]}}